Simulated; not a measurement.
{"molecule": "CuCl(CNMe)", "what": "The cross section and rate for the ionisation of chloro(methyl isocyanide)copper by electrons, with its polarisability, in the gas", "formula": "C2H3ClCuN", "ligands": {"CNMe": "methyl isocyanide"}, "about": "Each species is calculated as one molecule in vacuum, in its lowest form found. Molecules are chosen to fill series, and some have never been made.", "series": ["The ions of MCl(CNMe), in the gas", "The ions of Cu(CNMe)X, in the gas", "The ions of CuClL (L neutral), in the gas"], "method": {"structure": "The lowest form found of the neutral, a singlet, from starts that the learned potential OrbMol-v2 proposed. It was relaxed in ωB97X-D3(BJ), in PySCF.", "cross_section": "The binary-encounter-Bethe (BEB) model of Kim and Rudd (Phys. Rev. A 50, 3954), a formula with no fitted constant, on the binding and kinetic energies of Hartree–Fock orbitals from PySCF 2.15.1. Those are in def2-TZVP. The level with the largest share (85%) of the orbital that ωB97X-D3(BJ)'s ion lacks is moved to ωB97M-V's vertical ionisation energy, as is any that lies above that, and the others keep Hartree–Fock's energies, which are often too deep. The rates depend strongly on those levels, so they're rougher than the peak. It's the total over all the ions that a collision gives, but leaves out excitation followed by autoionisation. Orbitals of like energies are listed together. Atoms beyond Ne have that basis uncontracted, and SBKJC core potentials, after Huo and Kim (Chem. Phys. Lett. 319, 576). Ionisation from those cores is left out.", "on_G₀W₀'s_levels": "The same sum, on ωB97X-D3(BJ)'s orbitals in that basis, with their binding energies from PySCF's G₀W₀ (density-fitted, by analytic continuation), and with no level moved. Each estimates a band of the photoelectron spectrum, without spin–orbit coupling, though beyond about 20 eV a real band often breaks up into satellites. Levels that DFT puts deeper than 40 eV only keep DFT's energies, and are marked so. A level's make-up is Löwdin's, in the free atoms' orbitals.", "dipole_and_polarisability": "ωB97M-V without its VV10 term, in PySCF, with all electrons in x2c-TZVPPall and diffuse functions. The polarisability is the electronic part alone, from the dipole in small static fields."}, "checks_against_measurements": ["On 1 measured peak cross section of a transition metal's compound, BEB on Hartree–Fock's levels is off by 0.30 Å² (2.0%), but that is too few to judge. BEB on G₀W₀'s levels is off by 9.7%.", "The rates, and the cross sections away from the peak, aren't checked.", "On 23 measured first photoelectron bands of transition metals' compounds (mostly closed shells), G₀W₀ is off by a mean of 0.25 eV (2.6%) and at most 0.7 eV, which passes the limit of 5% that was set beforehand. Their deeper levels aren't checked.", "On 16 measured polarisabilities (of hydrides, halides, three metallocenes and OsO4), ωB97M-V is off by a mean of 0.31 Å³ (3.6%), which passes the limit of 6% that was set beforehand, as do its trends. It had no case like this one, so this counts as unchecked."], "doubts": ["Some of these results are doubtful; see the notes after them."], "vertical_ionisation_energy_eV": {"ωB97M-V": 9.08, "PBE0-D3(BJ)": 8.94, "r²SCAN-D4": 8.89, "B2GP-PLYP-D3(BJ)": 9.89, "CCSD(T)": 9.32}, "Hartree–Fock_orbitals_[binding_eV,kinetic_eV,electrons]": [[9.8, 37.9, 4, "moved to the ionisation energy"], [10.4, 74.5, 2], [12.6, 150.4, 2], [13.7, 188.9, 4], [13.9, 258.3, 4], [15.1, 84.5, 4], [17.7, 72.1, 2], [18.8, 29.8, 4], [21.5, 44.1, 2], [26.4, 16.0, 2], [29.5, 44.0, 2], [36.5, 59.2, 2], [92.4, 137.4, 6], [141.1, 72.2, 2], [308.8, 436.0, 4], [426.4, 601.7, 2]], "BEB_cross_section_Å²": {"10 eV": 0.276, "12 eV": 1.0, "15 eV": 2.14, "20 eV": 4.17, "30 eV": 7.47, "50 eV": 10.6, "70 eV": 11.6, "100 eV": 11.7, "200 eV": 10.1, "500 eV": 6.48, "1000 eV": 4.11}, "its_peak": {"eV": 88, "Å²": 11.8}, "BEB_rate_coefficient_for_Maxwellian_electrons_m³_per_s": {"kT = 2 eV": {"value": 4.6e-16, "with_the_methods'_highest_and_lowest_ionisation_energies": [3e-16, 5.1e-16]}, "kT = 3 eV": {"value": 3e-15, "with_the_methods'_highest_and_lowest_ionisation_energies": [2.3e-15, 3.3e-15]}, "kT = 5 eV": {"value": 1.7e-14, "with_the_methods'_highest_and_lowest_ionisation_energies": [1.4e-14, 1.8e-14]}, "kT = 10 eV": {"value": 8e-14, "with_the_methods'_highest_and_lowest_ionisation_energies": [7.2e-14, 8.2e-14]}}, "on_G₀W₀'s_levels": {"G₀W₀_levels_[binding_eV,kinetic_eV,electrons,make-up]": [[9.2, 72.3, 4, "80% Cl 3p"], [9.2, 141.6, 2, "47% Cu 3d, 32% Cl 3p"], [10.2, 261.8, 4, "100% Cu 3d"], [10.7, 192.6, 4, "75% Cu 3d"], [11.1, 93.7, 2, "57% Cl 3p, 29% Cu 3d"], [14.2, 46.5, 4, "43% C 2p, 35% N 2p"], [15.7, 62.7, 2, "43% C 2p, 29% C 2s"], [17.7, 30.6, 4, "50% C 2p, 24% N 2p"], [19.8, 44.3, 2, "32% C 2p, 22% N 2p"], [22.4, 16.1, 2, "93% Cl 3s"], [26.3, 45.9, 2, "40% C 2s, 38% N 2p"], [31.4, 59.8, 2, "50% N 2s, 25% C 2s"], [79.2, 137.3, 6, "100% Cu 3p", "DFT's"], [123.0, 72.0, 2, "99% Cu 3s", "DFT's"], [282.5, 435.4, 4, "99% C 1s", "DFT's"], [394.9, 601.1, 2, "99% N 1s", "DFT's"]], "BEB_cross_section_Å²": {"10 eV": 0.185, "12 eV": 0.889, "15 eV": 2.11, "20 eV": 4.38, "30 eV": 8.12, "50 eV": 11.7, "70 eV": 12.9, "100 eV": 13.2, "200 eV": 11.5, "500 eV": 7.45, "1000 eV": 4.74}, "its_peak": {"eV": 92, "Å²": 13.2}, "BEB_rate_coefficient_for_Maxwellian_electrons_m³_per_s": {"kT = 2 eV": 4.1e-16, "kT = 3 eV": 2.9e-15, "kT = 5 eV": 1.7e-14, "kT = 10 eV": 8.5e-14}, "agreement": "Its first level, at 9.19 eV, is 1% above ωB97M-V's vertical ionisation energy without its spin–orbit shift. Its peak is 12% above that on Hartree–Fock's levels, and its rate at kT = 3 eV is 3% below theirs."}, "in_ωB97M-V": {"dipole_moment_D": 10.69, "mean_polarisability_Å³": 10.8}, "atoms_in_ωB97X-D3(BJ)_Å": "Cu 0.000 0.000 0.000; Cl -0.743 -0.467 1.907; C 0.651 0.411 -1.679; N 1.058 0.667 -2.729; C 1.560 0.984 -4.025; H 1.438 0.119 -4.675; H 1.003 1.830 -4.426; H 2.616 1.241 -3.944", "notes_on_the_results": {"doubts": ["The double hybrid lies 0.81 eV outside the other functionals' range for the vertical ionisation energy. Either side may be wrong, as where one determinant describes a species badly.", "In B2GP-PLYP-D3(BJ), CuCl(CNMe)⁺ at the neutral's structure slid away from the electronic state that it started in."]}, "run_times": ["ωB97X-D3(BJ) relaxations of a neutral species, with its vibrations, and its single points in four functionals and with spin–orbit coupling, and its ions at that structure, its Hartree–Fock orbitals and its dipole in small fields, in PySCF (8 atoms): 622 s on 4 vCPUs (AMD EPYC).", "ωB97X-D3(BJ) single points of a neutral and its cation, with the neutral's Hartree–Fock orbitals and G0W0 levels, in PySCF (8 atoms): 59 s on 4 vCPUs (Intel Xeon)."]}